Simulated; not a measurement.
{"formula": "W2CoIr9", "space_group": "P4/mmm", "property": "magnetocrystalline anisotropy and orbital moments", "method": {"name": "r²SCAN with spin–orbit coupling, in the projected form, by second variation, summed by tetrahedra", "program": "dft", "known_error": "On 20 ferromagnetic metals in our tests, given their measured structures and orders, it had the measured easy direction for 16 and the anisotropy constant within a factor of two for 10, but another order can reverse its sign. r²SCAN has no unique form for spins that can tilt. On 60 random magnets with small cells, in the DFT code but with smearing, older PAW data and coarser k-meshes, the spin–orbit part in its multicollinear form, which we trust less, differed from the projected form's by a median of 21%, and had the other sign for 6. In the projected form, second variation came within 10% of self-consistent runs for 56 of the 58 of those that had both."}, "notes": ["In the calculated order, spins are opposed in half of the Co–Co pairs at 3.85 Å and in all at 5.45 Å. The real crystal's pattern can be another.", "With so heavy an element, second variation can be a third off a self-consistent result.", "The anisotropy is for 0 K, and includes the dipolar energy. We haven't tested the orbital moments against measurements.", "An element's sites are numbered as they come in the structure.", "The remaining notes are on the crystal's structure and ground state.", "r²SCAN puts the magnetic metals Cr, Fe and Co too low in energy beside many of their compounds, so one that has been made can seem unstable, most of all where that element is among its competing phases.", "r²SCAN can give a metal moments that are too large, or that the real one lacks, and can choose the wrong order."], "values": {"anisotropy_constant_MJ_per_m3": 0.78, "anisotropy_energy_meV_per_magnetic_atom": 0.83, "easy_axis": "a", "hard_axis": "c", "direction_is_clear_of_the_k_point_error": true, "orbital_moments_μB": {"spins along a": {"Co": 0.112, "Ir2": 0.009, "Ir4": -0.003}, "spins along b": {"Co": 0.101, "Ir2": 0.006, "Ir4": -0.007}}}, "structure": {"cell": {"a": 3.853, "c": 11.514}, "sites": [["W", "2g", 0, 0, 0.3258], ["Co", "1a", 0, 0, 0], ["Ir", "1c", 0.5, 0.5, 0], ["Ir", "2e", 0, 0.5, 0.5], ["Ir", "2h", 0.5, 0.5, 0.3338], ["Ir", "4i", 0, 0.5, 0.1679]], "relaxed_in": "r²SCAN", "starting_structure": "a calculated one from the Alexandria database"}, "ground_state": {"method": "r²SCAN", "program": "dft", "energy_above_hull_meV_per_atom": 12, "magnetic_order": "antiferromagnetic"}, "notes_on_the_results": {"notes": ["Spin–orbit coupling is added to the collinear state by second variation. In r²SCAN the spin moments within atomic spheres are Co ±2.20; Ir2 ±0.03 and 0.00; Ir4 ±0.03 and 0.00 μB.", "The easiest direction is a. Spins along b cost 0.83 meV per magnetic atom more, and along c, the hardest, 3.28. The barrier between the first two is K = 0.78 MJ/m³, to within about 0.15 from the k-points and how they are summed. The order has less symmetry than the crystal, and this is for the domain whose spins are reversed by the shortest step along b and kept by that along a.", "In meV per magnetic atom, the energy along b less that along a is made of +1.12 from spin–orbit coupling in second variation with smearing, −0.31 from removing the smearing and +0.02 from the dipolar fields between the atoms (without a sample's shape). Half the change in each element's spin–orbit energy is W −0.15, Co +0.20, Ir +1.42. That splits what two elements cause together equally between them, and would add up to the first part if second order were exact.", "Orbital moments are means over a site's atoms, projected on orthogonalised (Löwdin) atomic orbitals, in second variation, and positive where parallel to the atom's spin.", "The dipolar part is summed over the spin density of the run without spin–orbit coupling. It leaves out each atom's field on itself, taking an atom to be all the points that lie nearest to it.", "In its projected form, r²SCAN sees the spin density only along the direction that is being tested, so a tilt of the spins away from that direction has no exchange field.", "The finest k-mesh has 4,860 points. The directions' energies are summed on it by tetrahedra, which have no smearing but converge more slowly with the k-mesh. The density, the spin and orbital moments and the elements' shares have a Gaussian smearing of 0.1 eV. The PAW data and the cutoff, of 627 eV, are the defaults of the DFT code."]}, "run_times": {"this_property": ["r²SCAN single point (24 atoms, 180 k-points, spin-polarised): 66 s on 16 vCPUs (Intel Xeon).", "NumPy and SciPy, dipolar sum over the spin density: 13 s on 16 vCPUs (Intel Xeon).", "r²SCAN single point with force-theorem magnetic anisotropy, continued from the converged state, 2 runs (24 atoms, 180 k-points, spin-polarised): 12 min (1,440-point k-mesh for the non-self-consistent bands) and 27 min (4,860-point k-mesh for the non-self-consistent bands) on 16 vCPUs (Intel Xeon).", "Together these used 11 vCPU-hours."]}}